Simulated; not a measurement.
{"formula": "CaPt2Al2", "space_group": "I4/mmm", "property": "orbital make-up of the electronic states", "method": {"name": "r²SCAN, with Löwdin's projections of the states", "program": "our DFT code", "known_error": "In our tests on 61 crystals, our DFT code and VASP agreed within 0.05 eV on a centre and 1 point on a share nine times in ten, but another choice of orbitals often changes a share by 10 to 60% of itself, and typically moves a centre by 0.1 eV, or by 0.3 for an early metal's d and 0.7 for a metal's p."}, "notes": ["Our DFT code projects the states on free atoms' orbitals, made orthogonal by Löwdin's method, and our own script averages over energy, so counts and shares are approximate.", "A shell's centre is the mean energy of the middle 80% of its filled states, over all its element's atoms, and its marks are the means around their 10% and 90% points. Its count includes its share of the bonds, so a formally empty shell has one too.", "Energies are from the Fermi level, and states are counted down to −12 eV, or −17 for Al 3p. A shell may have gaps between its marks, so its centre is a mean and needn't be a level. Weight in a distant band can pull a mark far out, and the centre too.", "Densities of states are of both spins, and are converged to about 5%, except beside narrow peaks and in dips. Those at the Fermi level are averaged over about 0.1 eV, so beside a steep edge they take in its tail.", "The rest of the states lies in shells that aren't named, such as most elements' outer s, or in no orbital, as between the atoms. Most metals' empty p shells aren't projected on, so their neighbours' counts and shares take in part of that weight.", "The empty d shell of Ca is projected on for the shares, and not for the counts.", "The d shell of Ca is wide enough to take in part of the neighbours' states, so its weight at the Fermi level can be too high.", "These states are calculated without spin–orbit coupling, which would split Pt 5d."], "structure": {"cell": {"a": 4.073, "c": 11.281}, "sites": [["Ca", "2a", 0, 0, 0], ["Pt", "4e", 0, 0, 0.3794], ["Al", "4d", 0, 0.5, 0.25]], "relaxed_in": "r²SCAN", "starting_structure": "a calculated one from the Open Quantum Materials Database"}, "values": {"filled_shells": {"Pt 5d": {"electrons_per_atom": 9.2, "centre_eV": -3.93, "lower_mark_eV": -5.3, "upper_mark_eV": -2.5}, "Al 3p": {"electrons_per_atom": 2.2, "centre_eV": -4.05, "lower_mark_eV": -7.6, "upper_mark_eV": -0.6}}, "states_at_the_fermi_level_per_eV_per_atom": 0.39, "mean_states_per_eV_per_atom_in_ranges_from_the_fermi_level": {"−1.5 to 0 eV": 0.37, "−0.3 to 0 eV": 0.39, "0 to 0.3 eV": 0.41, "0 to 1.5 eV": 0.44}, "shares_at_the_fermi_level_percent": {"Al 3p": 38, "Pt 5d": 20, "Ca 3d": 17, "the rest": 25}, "states_at_the_fermi_level_per_eV_per_atom_of_its_element": {"Ca 3d": 0.32, "Pt 5d": 0.2, "Al 3p": 0.37}}, "ground_state": {"method": "r²SCAN", "program": "our DFT code", "energy_above_hull_meV_per_atom": 0, "magnetic_order": "none"}, "notes_on_the_results": {"notes": ["Within 1.5 eV of the Fermi level the density of states, per eV and atom and averaged over about 0.1 eV, is highest (0.50) at +1.10 eV. Within 1.5 eV of the Fermi level it is lowest (0.29) at −1.45 eV."]}, "run_times": {"this_property": ["Our DFT code, r²SCAN single point with density of states, 2 runs (5 atoms, 9×9×9 k-mesh, 17×17×17 k-mesh for the density of states): 26 to 27 s each on 4 vCPUs (AMD EPYC).", "Of these, the runs added for the analysis of the shells (methods run: r²SCAN) used 1.7 vCPU-minutes.", "Of these, the runs added for the analysis of the Fermi level (methods run: r²SCAN) used 1.8 vCPU-minutes.", "A calculation may also rest on runs that weren't added for it."]}}